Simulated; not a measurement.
{"series": "added X (4.4 per nm², or 1/2 for each (1×1) cell of the unreconstructed face), on bare Ru(10-10)", "what_changes": "the halogen X", "about": "These values are gathered from the members' own records, and the series may have further members that aren't given here. A pair of members is compared in the methods that have both. The methods disagree on it if two put it in opposite orders, each by more than any stated margin, and it's otherwise too close to tell if one is within that margin. Signs are counted likewise. A percentage is null where the mean size is within the margin. Agreement between methods doesn't show that they're right.", "quantities": [{"quantity": "the mean energy of 1/2 X₂(g) → X(surface), in eV", "methods_and_checks": ["r²SCAN+rVV10, on the lowest structures that a search on learned potentials and DFT's relaxations found. A mean or a change counts from the starting surface. RPBE and rev-vdW-DF2 are single points on the r²SCAN+rVV10 structures and lattice, and of those only rev-vdW-DF2 has dispersion. The cell keeps the untreated lattice, so a modified layer can be strained. Energies have no zero-point, thermal or spin–orbit terms, and none is a barrier. Against measurements, r²SCAN+rVV10 overbound atoms on metals by a mean 12% of their bonds (28% for halogens), where RPBE erred by 5%, and its shifts of levels were off by 38%. Both missed our marks."], "members": [{"member": "F", "note": "The added atoms lie on the surface, and break none of its back bonds. Its own record lists a doubt.", "r²SCAN+rVV10": -3.57, "RPBE": -3.06, "rev-vdW-DF2": -3.36}, {"member": "Cl", "note": "The added atoms lie on the surface, and break none of its back bonds. Its own record lists a doubt.", "r²SCAN+rVV10": -2.85, "RPBE": -2.22, "rev-vdW-DF2": -2.64}, {"member": "Br", "note": "The added atoms lie on the surface, and break none of its back bonds. Its own record lists a doubt.", "r²SCAN+rVV10": -2.75, "RPBE": -2.06, "rev-vdW-DF2": -2.54}, {"member": "I", "note": "The added atoms lie on the surface, and break none of its back bonds. Its own record lists a doubt.", "r²SCAN+rVV10": -2.67, "RPBE": -1.9, "rev-vdW-DF2": -2.47}], "agreement": {"margin": 0.03, "all methods": {"on_each_member's_sign": {"agree": 4, "disagree": 0}, "on_each_pair's_order": {"agree": 6, "disagree": 0}}, "RPBE against r²SCAN+rVV10": {"on_each_member's_sign": {"agree": 4, "disagree": 0}, "on_each_pair's_order": {"agree": 6, "disagree": 0}, "mean_difference": 0.65, "mean_absolute_difference_as_percent_of_the_mean_size": 22.0, "mean_absolute_difference_in_changes_between_members_as_percent_of_their_mean_size": 30.0}, "rev-vdW-DF2 against r²SCAN+rVV10": {"on_each_member's_sign": {"agree": 4, "disagree": 0}, "on_each_pair's_order": {"agree": 6, "disagree": 0}, "mean_difference": 0.207, "mean_absolute_difference_as_percent_of_the_mean_size": 7.0, "mean_absolute_difference_in_changes_between_members_as_percent_of_their_mean_size": 1.1}}}, {"quantity": "the change of the work function, in eV", "methods_and_checks": ["r²SCAN+rVV10, on the lowest structures that a search on learned potentials and DFT's relaxations found. A mean or a change counts from the starting surface. RPBE and rev-vdW-DF2 are single points on the r²SCAN+rVV10 structures and lattice, and of those only rev-vdW-DF2 has dispersion. The cell keeps the untreated lattice, so a modified layer can be strained. Energies have no zero-point, thermal or spin–orbit terms, and none is a barrier. Against measurements, r²SCAN+rVV10 overbound atoms on metals by a mean 12% of their bonds (28% for halogens), where RPBE erred by 5%, and its shifts of levels were off by 38%. Both missed our marks."], "members": [{"member": "F", "note": "Its own record lists a doubt.", "r²SCAN+rVV10": 1.21, "RPBE": 1.18, "rev-vdW-DF2": 1.13}, {"member": "Cl", "note": "Its own record lists a doubt.", "r²SCAN+rVV10": 0.61, "RPBE": 0.66, "rev-vdW-DF2": 0.5}, {"member": "Br", "note": "Its own record lists a doubt.", "r²SCAN+rVV10": 0.35, "RPBE": 0.38, "rev-vdW-DF2": 0.21}, {"member": "I", "note": "Its own record lists a doubt.", "r²SCAN+rVV10": -0.08, "RPBE": -0.04, "rev-vdW-DF2": -0.22}], "agreement": {"margin": 0.03, "all methods": {"on_each_member's_sign": {"agree": 4, "disagree": 0}, "on_each_pair's_order": {"agree": 6, "disagree": 0}}, "RPBE against r²SCAN+rVV10": {"on_each_member's_sign": {"agree": 4, "disagree": 0}, "on_each_pair's_order": {"agree": 6, "disagree": 0}, "mean_difference": 0.0225, "mean_absolute_difference_as_percent_of_the_mean_size": 6.7, "mean_absolute_difference_in_changes_between_members_as_percent_of_their_mean_size": 6.1}, "rev-vdW-DF2 against r²SCAN+rVV10": {"on_each_member's_sign": {"agree": 4, "disagree": 0}, "on_each_pair's_order": {"agree": 6, "disagree": 0}, "mean_difference": -0.118, "mean_absolute_difference_as_percent_of_the_mean_size": 20.9, "mean_absolute_difference_in_changes_between_members_as_percent_of_their_mean_size": 5.1}}}, {"quantity": "the energy to take off Ru(g), in eV", "methods_and_checks": ["r²SCAN+rVV10. Each value is one local removal from the lowest structure that a search found, with ligands from within 5 Å. What stays behind was only relaxed, so a value is an upper bound, and can jump by several eV between members with the atom that was within reach and how well its hole heals. All the methods share those structures, so their agreement doesn't make such a jump a trend in etching. None has been checked against a measurement. RPBE and rev-vdW-DF2 are single points on the r²SCAN+rVV10 structures and lattice, and of those only rev-vdW-DF2 has dispersion. The cell keeps the untreated lattice, so a modified layer can be strained. Energies have no zero-point, thermal or spin–orbit terms, and none is a barrier."], "members": [{"member": "F", "note": "Bonds cut: 8 Ru–Ru and 1 Ru–F. Its own record lists a doubt.", "r²SCAN+rVV10": 7.84, "RPBE": 6.72, "rev-vdW-DF2": 8.13}, {"member": "Cl", "note": "Bonds cut: 8 Ru–Ru and 1 Ru–Cl. Its own record lists a doubt.", "r²SCAN+rVV10": 7.87, "RPBE": 7.0, "rev-vdW-DF2": 8.26}, {"member": "Br", "note": "Bonds cut: 8 Ru–Ru and 1 Ru–Br. Its own record lists a doubt.", "r²SCAN+rVV10": 7.95, "RPBE": 7.1, "rev-vdW-DF2": 8.36}, {"member": "I", "note": "Bonds cut: 8 Ru–Ru and 1 Ru–I. Its own record lists a doubt.", "r²SCAN+rVV10": 7.88, "RPBE": 7.11, "rev-vdW-DF2": 8.33}], "agreement": {"margin": 0.03, "all methods": {"on_each_member's_sign": {"agree": 4, "disagree": 0}, "on_each_pair's_order": {"agree": 3, "disagree": 0, "too_close_to_tell": 3}}, "RPBE against r²SCAN+rVV10": {"on_each_member's_sign": {"agree": 4, "disagree": 0}, "on_each_pair's_order": {"agree": 3, "disagree": 0, "too_close_to_tell": 3}, "mean_difference": -0.903, "mean_absolute_difference_as_percent_of_the_mean_size": 11.4, "mean_absolute_difference_in_changes_between_members_as_percent_of_their_mean_size": 314.7}, "rev-vdW-DF2 against r²SCAN+rVV10": {"on_each_member's_sign": {"agree": 4, "disagree": 0}, "on_each_pair's_order": {"agree": 3, "disagree": 0, "too_close_to_tell": 3}, "mean_difference": 0.385, "mean_absolute_difference_as_percent_of_the_mean_size": 4.9, "mean_absolute_difference_in_changes_between_members_as_percent_of_their_mean_size": 147.1}}}, {"quantity": "the energy to take off RuX₃(g), in eV", "methods_and_checks": ["r²SCAN+rVV10. Each value is one local removal from the lowest structure that a search found, with ligands from within 5 Å. What stays behind was only relaxed, so a value is an upper bound, and can jump by several eV between members with the atom that was within reach and how well its hole heals. All the methods share those structures, so their agreement doesn't make such a jump a trend in etching. None has been checked against a measurement. RPBE and rev-vdW-DF2 are single points on the r²SCAN+rVV10 structures and lattice, and of those only rev-vdW-DF2 has dispersion. The cell keeps the untreated lattice, so a modified layer can be strained. Energies have no zero-point, thermal or spin–orbit terms, and none is a barrier."], "members": [{"member": "Cl", "note": "Bonds cut: 8 Ru–Ru and 5 Ru–Cl. It had 1 of its 3 ligands, and took 2 from other atoms. Its own record lists a doubt.", "r²SCAN+rVV10": 9.3, "RPBE": 7.1, "rev-vdW-DF2": 9.15}, {"member": "Br", "note": "Bonds cut: 8 Ru–Ru and 5 Ru–Br. It had 1 of its 3 ligands, and took 2 from other atoms. Its own record lists a doubt.", "r²SCAN+rVV10": 9.73, "RPBE": 7.35, "rev-vdW-DF2": 9.57}, {"member": "I", "note": "Bonds cut: 6 Ru–I and 10 Ru–Ru. It had none of its 3 ligands, and took 3 from other atoms. With the rest in its lowest known form it would be 10.39 eV in r²SCAN+rVV10, by a run with a doubt. Its own record lists a doubt.", "r²SCAN+rVV10": 10.85, "RPBE": 8.08, "rev-vdW-DF2": 10.59}], "agreement": {"margin": 0.03, "all methods": {"on_each_member's_sign": {"agree": 3, "disagree": 0}, "on_each_pair's_order": {"agree": 3, "disagree": 0}}, "RPBE against r²SCAN+rVV10": {"on_each_member's_sign": {"agree": 3, "disagree": 0}, "on_each_pair's_order": {"agree": 3, "disagree": 0}, "mean_difference": -2.45, "mean_absolute_difference_as_percent_of_the_mean_size": 24.6, "mean_absolute_difference_in_changes_between_members_as_percent_of_their_mean_size": 36.8}, "rev-vdW-DF2 against r²SCAN+rVV10": {"on_each_member's_sign": {"agree": 3, "disagree": 0}, "on_each_pair's_order": {"agree": 3, "disagree": 0}, "mean_difference": -0.19, "mean_absolute_difference_as_percent_of_the_mean_size": 1.9, "mean_absolute_difference_in_changes_between_members_as_percent_of_their_mean_size": 7.1}}}, {"quantity": "the energy to take off RuX₄(g), in eV", "methods_and_checks": ["r²SCAN+rVV10. Each value is one local removal from the lowest structure that a search found, with ligands from within 5 Å. What stays behind was only relaxed, so a value is an upper bound, and can jump by several eV between members with the atom that was within reach and how well its hole heals. All the methods share those structures, so their agreement doesn't make such a jump a trend in etching. None has been checked against a measurement. RPBE and rev-vdW-DF2 are single points on the r²SCAN+rVV10 structures and lattice, and of those only rev-vdW-DF2 has dispersion. The cell keeps the untreated lattice, so a modified layer can be strained. Energies have no zero-point, thermal or spin–orbit terms, and none is a barrier."], "members": [{"member": "Br", "note": "Bonds cut: 10 Ru–Ru and 8 Ru–Br. It had none of its 4 ligands, and took 4 from other atoms. With the rest in its lowest known form it would be 11.19 eV in r²SCAN+rVV10, by a run with a doubt. Its own record lists a doubt.", "r²SCAN+rVV10": 11.75, "RPBE": 8.55, "rev-vdW-DF2": 11.0}, {"member": "I", "note": "Bonds cut: 8 Ru–I and 10 Ru–Ru. It had none of its 4 ligands, and took 4 from other atoms. With the rest in its lowest known form it would be 11.87 eV in r²SCAN+rVV10, by a run with a doubt. Its own record lists a doubt.", "r²SCAN+rVV10": 12.45, "RPBE": 8.86, "rev-vdW-DF2": 11.6}], "agreement": {"margin": 0.03, "all methods": {"on_each_member's_sign": {"agree": 2, "disagree": 0}, "on_each_pair's_order": {"agree": 1, "disagree": 0}}, "RPBE against r²SCAN+rVV10": {"on_each_member's_sign": {"agree": 2, "disagree": 0}, "on_each_pair's_order": {"agree": 1, "disagree": 0}, "mean_difference": -3.39, "mean_absolute_difference_as_percent_of_the_mean_size": 28.1, "mean_absolute_difference_in_changes_between_members_as_percent_of_their_mean_size": 55.7}, "rev-vdW-DF2 against r²SCAN+rVV10": {"on_each_member's_sign": {"agree": 2, "disagree": 0}, "on_each_pair's_order": {"agree": 1, "disagree": 0}, "mean_difference": -0.8, "mean_absolute_difference_as_percent_of_the_mean_size": 6.6, "mean_absolute_difference_in_changes_between_members_as_percent_of_their_mean_size": 14.3}}}]}